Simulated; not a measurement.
{"formula": "Y3Cu3Sb4", "space_group": "I-43d", "property": "phonon spectrum", "method": {"name": "harmonic phonons by finite displacements in r²SCAN", "program": "The DFT code for the forces and phonopy 4.13 for the interpolation, with our own scripts for the force constants and sums", "known_error": "In our tests of r²SCAN on insulators without moments, the highest optical frequency at Γ, without any longitudinal shift, was typically 1.3% from the measured one (91 crystals) and the entropy at 298 K 1.2% (62), with nine in ten within about 6 and 4%, but one soft polar mode was 30% too low."}, "notes": ["The force constants are from frozen waves at 3 distinct wavevectors, on a superlattice that is at least 16 Å across.", "The LO–TO splitting is from Born charges and ε∞ found by perturbation theory with r²SCAN.", "The sums over the modes are given whether or not the crystal survives to each temperature, and leave out anharmonicity and thermal expansion.", "An instability between the calculated wavevectors could be missed, as could a weak one to a uniform strain.", "The Debye temperature is that of a Debye spectrum with the same mean frequency, and can lie far from the usual one, which rests on the sound waves.", "The dispersion's lines are in the reciprocal axes of the conventional cell, and run from Γ up to the wave that doubles the primitive cell. A point with * is interpolated, which is least sure for the lowest branches, and can make a real mode imaginary. At ζ = 0 the longitudinal modes have their shift for that direction.", "The values leave out spin–orbit coupling."], "caution": "The crystal's structure or ground state is in some doubt; see the notes after the results.", "values": {"has_imaginary_modes": false, "highest_frequency_cm-1": 207, "optical_frequencies_at_gamma_cm-1": [77, 83, 83, 83, 85, 85, 97, 97, 97, 101, 104, 104, 105, 105, 105, 106, 106, 106, 108, 108, 108, 112, 112, 112, 123, 123, 123, 132, 132, 132, 140, 149, 149, 149, 151, 151, 164, 164, 164, 169, 169, 169, 172, 172, 172, 182, 182, 182, 182, 184, 184, 184, 203, 203, 203, 204, 204], "frequencies_at_zone_boundary_cm-1": {"N": [58, 58, 61, 61, 75, 75, 81, 81, 91, 91, 93, 93, 98, 98, 103, 103, 104, 104, 108, 108, 109, 109, 117, 117, 121, 121, 123, 123, 127, 127, 129, 129, 135, 135, 135, 135, 140, 140, 155, 155, 163, 163, 167, 167, 175, 175, 178, 178, 179, 179, 183, 183, 184, 184, 196, 196, 203, 203, 206, 206], "H": [72, 72, 72, 72, 72, 72, 79, 79, 79, 79, 85, 85, 108, 108, 108, 108, 108, 108, 114, 114, 114, 114, 114, 114, 125, 125, 125, 125, 125, 125, 125, 125, 129, 129, 129, 129, 149, 149, 149, 149, 149, 149, 172, 172, 172, 172, 172, 172, 178, 178, 183, 183, 183, 183, 203, 203, 203, 203, 203, 203]}, "dispersion_cm-1": {"(ζ, 0, 0)": {"ζ = 0": [0, 0, 0, 77, 83, 83, 85, 85, 87, 97, 97, 97, 101, 104, 104, 105, 105, 105, 106, 106, 106, 108, 108, 108, 112, 112, 113, 123, 123, 123, 132, 132, 132, 140, 149, 149, 151, 151, 163, 164, 164, 164, 169, 169, 169, 172, 172, 172, 182, 182, 183, 184, 184, 184, 184, 203, 203, 204, 204, 204], "ζ = 1/2*": [43, 43, 69, 73, 77, 79, 79, 80, 88, 89, 89, 97, 98, 100, 100, 105, 105, 108, 108, 110, 110, 111, 111, 118, 118, 119, 119, 127, 127, 127, 127, 130, 130, 131, 138, 138, 148, 150, 153, 155, 155, 167, 168, 169, 171, 171, 179, 179, 179, 180, 181, 181, 184, 184, 191, 203, 203, 203, 203, 207], "ζ = 1": [72, 72, 72, 72, 72, 72, 79, 79, 79, 79, 85, 85, 108, 108, 108, 108, 108, 108, 114, 114, 114, 114, 114, 114, 125, 125, 125, 125, 125, 125, 125, 125, 129, 129, 129, 129, 149, 149, 149, 149, 149, 149, 172, 172, 172, 172, 172, 172, 178, 178, 183, 183, 183, 183, 203, 203, 203, 203, 203, 203]}, "(ζ, ζ, 0)": {"ζ = 0": [0, 0, 0, 77, 83, 83, 85, 85, 87, 97, 97, 97, 101, 104, 104, 105, 105, 105, 106, 106, 106, 108, 108, 108, 112, 112, 113, 123, 123, 123, 132, 132, 132, 140, 149, 149, 151, 151, 163, 164, 164, 164, 169, 169, 169, 172, 172, 172, 182, 182, 183, 184, 184, 184, 184, 203, 203, 204, 204, 204], "ζ = 1/4*": [32, 32, 54, 72, 78, 80, 82, 83, 87, 90, 95, 96, 99, 100, 101, 104, 104, 105, 107, 108, 108, 110, 111, 115, 115, 116, 116, 125, 126, 127, 130, 130, 131, 135, 143, 144, 146, 151, 154, 158, 161, 165, 167, 169, 172, 174, 176, 177, 180, 180, 183, 183, 184, 184, 188, 202, 203, 203, 205, 206], "ζ = 1/2": [58, 58, 61, 61, 75, 75, 81, 81, 91, 91, 93, 93, 98, 98, 103, 103, 104, 104, 108, 108, 109, 109, 117, 117, 121, 121, 123, 123, 127, 127, 129, 129, 135, 135, 135, 135, 140, 140, 155, 155, 163, 163, 167, 167, 175, 175, 178, 178, 179, 179, 183, 183, 184, 184, 196, 196, 203, 203, 206, 206]}, "(ζ, ζ, ζ)": {"ζ = 0": [0, 0, 0, 77, 83, 83, 85, 85, 87, 97, 97, 97, 101, 104, 104, 105, 105, 105, 106, 106, 106, 108, 108, 108, 112, 112, 113, 123, 123, 123, 132, 132, 132, 140, 149, 149, 151, 151, 163, 164, 164, 164, 169, 169, 169, 172, 172, 172, 182, 182, 183, 184, 184, 184, 184, 203, 203, 204, 204, 204], "ζ = 1/2*": [64, 64, 67, 67, 67, 67, 73, 73, 92, 92, 92, 92, 96, 96, 106, 106, 106, 106, 111, 111, 113, 113, 113, 113, 126, 126, 126, 126, 127, 127, 131, 131, 131, 131, 135, 135, 140, 140, 140, 140, 160, 160, 176, 176, 176, 176, 178, 178, 182, 182, 182, 182, 182, 182, 199, 199, 199, 199, 207, 207], "ζ = 1": [72, 72, 72, 72, 72, 72, 79, 79, 79, 79, 85, 85, 108, 108, 108, 108, 108, 108, 114, 114, 114, 114, 114, 114, 125, 125, 125, 125, 125, 125, 125, 125, 129, 129, 129, 129, 149, 149, 149, 149, 149, 149, 172, 172, 172, 172, 172, 172, 178, 178, 183, 183, 183, 183, 203, 203, 203, 203, 203, 203]}}, "density_of_states": {"bin_width_cm-1": 20, "percent_of_modes": [0, 1, 2, 8, 12, 19, 18, 8, 15, 11, 7]}, "mean_frequency_cm-1": 133, "mean_frequency_by_element_cm-1": {"Y": 125, "Cu": 154, "Sb": 124}, "debye_temperature_of_the_mean_frequency_K": 255, "widest_gap_cm-1": 0, "zero_point_energy_meV_per_atom": 24.8, "vibrational_free_energy_meV_per_atom": {"50 K": 24, "100 K": 19, "200 K": -3, "298 K": -37, "600 K": -185, "1000 K": -442}, "vibrational_entropy_J_per_K_mol_atoms": {"50 K": 4.2, "100 K": 13.9, "200 K": 28.5, "298 K": 37.9, "600 K": 55.0, "1000 K": 67.7}, "isochoric_heat_capacity_J_per_K_mol_atoms": {"50 K": 9.3, "100 K": 18.4, "200 K": 23.0, "298 K": 24.0, "600 K": 24.7, "1000 K": 24.9}, "isochoric_specific_heat_at_298_K_J_per_g_K": 0.254, "mean_on_site_force_constant_N_per_m": {"Y": 90, "Cu": 96, "Sb": 121}, "rms_displacement_along_one_axis_at_298_K_Å": {"Y": 0.09, "Cu": 0.088, "Sb": 0.076}, "rms_displacement_along_one_axis_at_0_K_Å": {"Y": 0.042, "Cu": 0.044, "Sb": 0.035}}, "structure": {"cell": {"a": 9.569}, "sites": [["Y", "12a", 0.375, 0, 0.25], ["Cu", "12b", 0.875, 0, 0.25], ["Sb", "16c", 0.0782, 0.0782, 0.0782]], "relaxed_in": "r²SCAN", "starting_structure": "a calculated one from the Materials Project"}, "ground_state": {"method": "r²SCAN", "program": "dft", "energy_above_hull_meV_per_atom": 8, "magnetic_order": "none"}, "notes_on_the_results": {"notes": ["The optical frequencies at Γ are without the shift of the longitudinal modes, which takes none above the highest.", "The zone's boundary is listed only where a wave doubles the cell. The softest mode there has 44% of its kinetic energy on Sb, 34% on Y and 22% on Cu, and moves the atoms mostly across the wavevector.", "The spectrum has no gap wider than 6 cm⁻¹.", "The remaining notes are on the crystal's structure and ground state.", "In r²SCAN, a gap as narrow as this crystal's is often half the real one, or less."]}, "run_times": {"this_property": ["r²SCAN single point (20 atoms, 6×6×6 k-mesh): 63 s on 4 vCPUs (AMD EPYC).", "r²SCAN single point, 24 runs: from 68 s (20 atoms, 6×6×6 k-mesh) to 5.2 min (40 atoms, 108 k-points) on 16 vCPUs (AMD EPYC), summing to 73 min.", "r²SCAN DFPT permittivity and Born charges with their ground state (20 atoms, 5×5×5 k-mesh, further k-points of its own for the field's response): 1.7 min on 16 vCPUs (AMD EPYC).", "phonopy, phonon spectrum and thermal properties from given force constants (20 atoms): 3 s on 4 vCPUs (AMD EPYC).", "phonopy, phonon density of states from given force constants (20 atoms): 2 s on 4 vCPUs (AMD EPYC).", "phonopy, phonon dispersion from given force constants (20 atoms): 1 s on 4 vCPUs (AMD EPYC).", "Together these used 20 vCPU-hours."]}}